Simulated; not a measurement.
{"step": "CH3CH2C* → CH3CHC* + H*", "face": "Mo(321)", "about": "Part of a network of reactions for the thermal atomic layer deposition of Mo on itself. The slab was cut from the crystal at rev-vdW-DF2's lattice (a = 3.149 Å), and is 8.2 Å thick, with its lowest 45% of atoms held. It has narrow (110) terraces, between close-packed steps. In rev-vdW-DF2's tests of this slab with Cl, CO and an adatom, a finer k-mesh than the energies' moved an energy of adsorption by up to 0.02 eV (0.9%), a wider cell (where the site was the same) by 0.010 eV (0.5%), and more held layers by 0.007 eV (0.4%), where the percentages are of those energies' mean size.", "method": "Plane-wave PAW DFT in our DFT code. rev-vdW-DF2 made the structures and vibrations, from starts that learned potentials proposed, and r²SCAN+rVV10, optB88-vdW and RPBE are single points on those structures. optB88-vdW is close kin to rev-vdW-DF2, so their agreement shows little, and RPBE has no dispersion, so it binds large fragments too weakly. A star marks what is adsorbed. Each fragment is alone in its cell on a clean face, where a film that grows is crowded and rough. Energies are electronic, with no zero-point energy unless they say so. The slab is Mo66, with its lowest 30 atoms held, in a cell of 1.11 nm² by 25 Å, with a dipole correction. Its k-mesh is 2×2 shifted for structures and 3×3 for energies, which are extrapolated from a Gaussian smearing of 0.2 eV. Each energy had a search for lower electronic states. rev-vdW-DF2's also tested for a magnet, and the other methods have spin only where it found one. Wavenumbers are with the slab held still, so by the reduced mass the stretch of a bond to one of its atoms is too low, by up to about half where that atom is much the lighter. Reactants and products are each at their lowest found, and apart, from runs that aren't among those timed here. Atoms count as bonded within 1.22 times the sum of their covalent radii plus 0.1 Å, and hollows of different stacking aren't told apart.", "search": "The learned potential PET-MAD began 18 scans and 40 guesses with the bonds half made, and refined the lowest, which it also tried at 24 other places. Another learned potential climbed from 32 copies of the lowest tops. DFT tried 4 of the lowest paths, and a lower one may exist. Moves between sites and conformers are taken to be faster than the step. One calculator jumped between all these structures, which is the likely cause of any warning on its trajectory's energy.", "known_errors": ["Against 15 barriers of small molecules on Ru, Rh, Ir and NiAl, derived from measurements (three are those of functionals that match molecular beams, one of them RPBE), the mean absolute error was 0.41 eV (46% of the mean size) in rev-vdW-DF2, 0.50 (55%) in r²SCAN+rVV10, 0.35 (39%) in optB88-vdW and 0.16 (18%) in RPBE. On average rev-vdW-DF2 put the 7 from the gas 0.56 eV (77%) too low, the 5 splittings on the surface 0.29 eV (31%) too low and the 3 recombinations 0.28 eV (22%) too high. In rev-vdW-DF2, 29 differences between them of over 0.2 eV (0.87 on average) were 58% off, and 86% had the right sign. So rev-vdW-DF2 missed our pass mark (0.2 eV and 25%, with differences under 50% off and 85% right in sign). RPBE met it. Trends between faces are barely tested. No measured case had a halogen, a precursor or a large ligand, or was on Mo or a silicide.", "A random 162 steps were searched again on PET-MAD alone, about three times as hard and from another seed. In rev-vdW-DF2 its top was over 0.1 eV lower (about 14% of a typical barrier) in 24, and that much higher in 11. Only 10 of the lower ones were converged saddles that lead to the products, and those were at most 0.5 eV lower.", "As a test of the program alone, VASP made r²SCAN+rVV10 single points on the same structures for 1099 steps of smaller fragments without spin. Its barriers differed from our DFT code's by a mean 0.004 eV (0.6% of their mean size), and by at most 0.03."], "outcome": "The top is a saddle that was converged on DFT's forces, with a negative curvature along its mode. DFT relaxations from its two sides gave the structures before and after it. Those could stop at 0.05 eV/Å, so either may be a shelf and no true minimum.", "top_above_the_reactants_eV": {"rev-vdW-DF2": 0.24, "r²SCAN+rVV10": 0.25, "optB88-vdW": 0.28, "RPBE": 0.27, "range": "0.04 eV, 15% of their mean size (0.04 eV without RPBE)"}, "reaction_energy_eV": {"rev-vdW-DF2": -0.54, "r²SCAN+rVV10": -0.68, "optB88-vdW": -0.47, "RPBE": -0.38, "range": "0.30 eV, 58% of their mean size (0.21 eV without RPBE)", "signs": "agree"}, "rates": {"about": "By transition-state theory, at kT/h over the highest in free energy of the top and the two sides, with no tunnelling, diffusion or count of equivalent paths. Where two fragments meet, a constant is per site, and is to be multiplied by both coverages. The adsorbate's atoms vibrate harmonically on a rigid slab, with imaginary modes and those under 50 cm⁻¹ raised to that, which understates the entropy of what is loosely bound.", "°C": [200, 300, 400], "forward": {"rev-vdW-DF2_zero_point_change_to_the_top_eV": -0.12, "rev-vdW-DF2_prefactor_over_the_top_at_300_°C_per_s": "5.8e+12", "log10_rate_constant_per_s": {"rev-vdW-DF2": [11.4, 11.7, 11.9], "r²SCAN+rVV10": [11.3, 11.6, 11.8], "optB88-vdW": [11.0, 11.4, 11.6], "RPBE": [11.1, 11.4, 11.7], "range": [0.4, 0.3, 0.3], "range_without_RPBE": [0.4, 0.3, 0.3]}}, "backward": {"rev-vdW-DF2_zero_point_change_to_the_top_eV": 0.03, "rev-vdW-DF2_prefactor_over_the_top_at_300_°C_per_s": "1.4e+13", "log10_rate_constant_per_s": {"rev-vdW-DF2": [4.4, 6.0, 7.1], "r²SCAN+rVV10": [2.8, 4.7, 6.0], "optB88-vdW": [4.8, 6.3, 7.4], "RPBE": [5.8, 7.1, 8.1], "range": [3.0, 2.4, 2.1], "range_without_RPBE": [2.0, 1.6, 1.4]}}}, "in_rev-vdW-DF2": {"apart": {"CH3CH2C*": "C to 4 Mo; C to 1 Mo; H to 1 Mo", "CH3CHC*": "C to 3 Mo (×2); H to 1 Mo (×2); C to 1 Mo", "H*": "H to 2 Mo"}, "along_the_path": {"before": {"eV_against_the_top_on_the_structures_mesh": -0.25, "parting_C2–H3_Å": 1.17, "bonded": "C to 4 Mo; C to 1 Mo; H to 1 Mo"}, "top": {"eV_against_the_top_on_the_structures_mesh": 0.0, "parting_C2–H3_Å": 1.55, "bonded": "C to 4 Mo; C to 1 Mo; H to 1 Mo"}, "after": {"eV_against_the_top_on_the_structures_mesh": -0.64, "parting_C2–H3_Å": 3.19, "bonded": "C to 4 Mo; C to 1 Mo; H to 3 Mo"}}, "at_the_top": {"bonds_to_the_slab_Å": {"C1–Mo(s)": [2.17, 2.19, 2.21, 2.25], "C2–Mo(s)": [2.39], "H3–Mo(s)": [1.83]}, "own_bonds_Å": {"C1–C2": 1.45, "C2–H4": 1.1, "C2–C5": 1.52, "C5–H6": 1.1, "C5–H7": 1.11, "C5–H8": 1.1}, "bader_charge_e": -1.16, "bader_charges_e": {"C1": -0.91, "C2": -0.09, "H3": -0.23, "H4": 0.04, "C5": 0.02, "H6": 0.01, "H7": -0.01, "H8": 0.01}, "work_function_eV": {"clean": 4.45, "with_it": 4.2}, "d_band_centre_of_the_bonded_atoms_when_clean_eV": -0.2, "largest_move_of_a_slab_atom_Å": 0.2, "wavenumbers_cm-1": "863i 99 146 207 239 330 337 445 497 743 897 913 1023 1035 1151 1278 1345 1416 1427 1639 2888 2929 2960 3004", "structure_Å": "C1 0.00 0.00 0.17; C2 -0.39 -0.20 1.56; H3 -1.78 -0.90 1.53; H4 0.30 -0.83 2.16; C5 -0.96 0.96 2.36; H6 -0.15 1.67 2.58; H7 -1.73 1.50 1.79; H8 -1.39 0.62 3.31; Mo(s) 0.78 -1.27 -1.46; Mo(s) -1.31 0.64 -1.47; Mo(s) 1.62 1.15 -0.68; Mo(s) -1.23 -1.88 0.08"}}, "run_times": ["a search for a fragment's poses with the learned potential PET-MAD (74 atoms): 427 s on 16 vCPUs (Intel Xeon).", "a search for a step's saddles with the learned potential PET-MAD (74 atoms): 627 s on 16 vCPUs (AMD EPYC).", "rev-vdW-DF2 search for a saddle and its ends in our DFT code, with the learned potential PET-MAD choosing the steps, 2 runs (74 atoms): 333 to 646 s each on 16 vCPUs (AMD EPYC).", "rev-vdW-DF2 relaxation of a slab in our DFT code (66 atoms): 29 s on 16 vCPUs (AMD EPYC).", "rev-vdW-DF2 single point on a slab in our DFT code, with a search for lower electronic states, 3 runs (66 to 74 atoms): 16 to 370 s each on 16 vCPUs (AMD EPYC).", "r²SCAN+rVV10 single point on a slab in our DFT code, with a search for lower electronic states, 2 runs (66 to 74 atoms): 117 to 686 s each on 16 vCPUs (AMD EPYC, Intel Xeon).", "optB88-vdW single point on a slab in our DFT code, with a search for lower electronic states, 2 runs (66 to 74 atoms): 36 to 62 s each on 16 vCPUs (AMD EPYC).", "RPBE single point on a slab in our DFT code, with a search for lower electronic states, 2 runs (66 to 74 atoms): 34 to 46 s each on 16 vCPUs (AMD EPYC).", "searches for saddles and their ends with a learned potential, and not DFT (74 atoms): 21 s on one shared H100.", "rev-vdW-DF2 force constants of an adsorbate by finite differences in our DFT code, 2 runs (74 atoms): 1,038 to 1,205 s each on 16 vCPUs (Intel Xeon)."]}